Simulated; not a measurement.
{"formula": "Zr2Fe2Ge2C", "space_group": "C2/m", "property": "band gap", "method": {"name": "HSE06, without phonons or spin–orbit coupling", "program": "dft", "known_error": "In our tests HSE06 closed several narrow gaps, of up to 0.3 eV, and an optical one of 0.75 eV. A zero can also be false where the real crystal has a lower symmetry."}, "notes": ["The remaining notes are on the crystal's structure and ground state.", "r²SCAN puts the magnetic metals Cr, Fe and Co too low in energy beside many of their compounds, so one that has been made can seem unstable, most of all where that element is among its competing phases.", "r²SCAN can give a metal moments that are too large, or that the real one lacks, and can choose the wrong order."], "values": {"band_gap_eV": 0.0}, "structure": {"cell": {"a": 10.293, "b": 3.614, "c": 6.643, "beta": 123.4}, "sites": [["Zr", "4i", 0.4388, 0, 0.7195], ["Fe", "4i", 0.2045, 0, 0.0823], ["Ge", "4i", 0.1441, 0, 0.6601], ["C", "2a", 0, 0, 0]], "relaxed_in": "r²SCAN", "starting_structure": "a calculated one, made by putting other elements into a structure from the Materials Project or the Crystallography Open Database and relaxing it with the learned potential PET-OMat"}, "ground_state": {"method": "r²SCAN", "program": "dft", "energy_above_hull_meV_per_atom": 47, "band_gap_eV": 0.0, "magnetic_order": "antiferromagnetic"}, "notes_on_the_results": {"notes": ["The valence and conduction bands overlap, by at least 0.46 eV."]}, "run_times": {"this_property": ["HSE06 single point with band energies (14 atoms, 80 k-points, bands at 14 k-points, spin-polarised): 19 min on 16 vCPUs (AMD EPYC).", "HSE06 single point (14 atoms, 80 k-points, spin-polarised): 7.7 min on 16 vCPUs (AMD EPYC).", "Together these used 7.2 vCPU-hours."]}}